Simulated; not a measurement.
{"property": "XPS core-level shifts at a defect", "host": "rock-salt MgO", "formula": "MgO", "space_group": "Fm-3m", "defect": "B on a site of Mg next to N on a site of O", "symbol": "B_Mg–N_O(-2)", "charge": -2, "series": ["Core-level shifts of B in rock-salt MgO", "Core-level shifts of N in rock-salt MgO", "Core-level shifts of the host's atoms around a guest on a site of Mg next to N on a site of O in rock-salt MgO"], "method": "Every value is calculated by DFT, and not measured, in the plane-wave PAW program VASP 6.6.1. The cell has 160 sites, on a lattice from r²SCAN in our DFT code, with one mean-value k-point, a cutoff of 410 eV and the PAW files B_GW, Mg_GW, N and O. The start is the lowest state of this charge in an earlier search of many sites, shapes and spins, in r²SCAN and HSE06. Its relaxation is in the meta-GGA r²SCAN, as a closed shell. That state's bonds, charges and core levels are used to choose at most three atoms, within 5.5 Å of the defect. On that structure, r²SCAN, the screened hybrid HSE06 and the GGA PBEsol give each one's binding energy as the difference of two total energies (ΔSCF), without and with a whole core hole. Its electron leaves the cell, the valence electrons relax, and the atoms and the other core electrons are held. The hole has no spin, and there is no spin–orbit coupling. Such an energy holds a constant of the PAW file, so only its shift is given, from a reference in the same supercell. Our own code aligns each cell with the perfect one by its far atoms' core levels, and takes out the potential of a charged defect's images, as Kumagai and Oba's point charges (Phys. Rev. B 89, 195205) in the crystal's calculated static permittivity. Bader charges are from critic2, with the smooth valence density summed in the whole density's basins, so they can differ from all-electron ones. The warm-ups start from neutral atoms' density, which in a charged cell draws a harmless warning from VASP's mixer (BRMIX).", "definitions": "A positive shift is to a higher binding energy. It's that between two peaks of one sample, with one Fermi level, in the limit of few defects. A defect that moves the Fermi level also moves all the peaks together, which isn't counted. A charged defect's own potential is counted, with no screening by free carriers or by a nearby defect of the other sign. The initial-state part is from the Kohn–Sham core level in the ground state, and the screening part is the rest, which is negative where the electrons screen the hole better than at the reference. The final state is the one that an SCF with a closed shell reached, and there are no satellites, widths or intensities. Few atoms lie beside a dilute defect, so a shift doesn't show that its peak could be seen. A small v is a vacancy.", "lab_check": "This method missed its lab check, whose mark was a mean miss of 25%. On 36 shifts of a host's atom with one or two known bonds changed, r²SCAN's mean miss was 0.63 eV, or 56% of the measured shifts' mean size (59% in HSE06 and 52% in PBEsol). Of the 34 that were measured at 0.3 eV or more, it gave 33 the right sign and 1 almost no shift, but it gave the smaller shift of Si–H in silicon the wrong sign. All are lines of O, C, Si, Ge or As, so no metal's line was checked, and none was measured at a lone defect in a bulk crystal. They are of the same bond at a surface, at an interface or in a film, where its strain, screening and charge differ. Our shift was too large in 13 of the 14 where our defect was charged (mostly O–H), and too small in 15 of the 22 where it was neutral. On 6 shifts between two forms of a guest, mostly in heavily doped or implanted samples, r²SCAN's mean miss was 2.55 eV (89%), with every sign right. Most of that miss is from two shifts in SiO₂ between forms of opposite charge, which it made about 2.5 times too large.", "known_error": "In our tests in r²SCAN, a cell about twice as large moved 35 shifts at 16 charged defects by a mean 0.02 eV (1.5% of their mean size) and at most 0.08, and 12 shifts at 6 neutral ones by a mean 0.04 eV (6%) and at most 0.15, at a deep defect in silicon. A cutoff of 600 eV with harder PAW files for the light elements moved 20 shifts by a mean 0.01 eV (0.7%). Like atoms' core levels in the perfect cells differ by up to 0.04 eV, and mostly by under 0.01, so a shift of under 0.1 eV means little. Searching 61 defects again, with three times the random moves, found a lower state at 7 of their 183 stable charges (4%).", "notes": ["A list of an atom's neighbours stops at twelve or fourteen, and may skip mere contacts, so more atoms can lie within its range of lengths.", "In our test on one pair of gas molecules, the frozen core of this PAW file for B made the B 1s shift 7% larger than all-electron ΔSCF's in PySCF.", "In our test on one pair of gas molecules, the frozen core of this PAW file for Mg made the Mg 2p shift 13% larger than all-electron ΔSCF's in PySCF."], "lines": [{"line": "B 1s", "atom": "B1", "which": "the defect's own B", "neighbours_in_r²SCAN": "1 N at 1.34 Å and 4 Mg at 2.50 to 2.51 Å", "Bader_charge_in_r²SCAN_e": 0.76, "against": "the line of B_Mg(+1) in the same crystal", "shift_eV": {"r²SCAN": -6.78, "HSE06": -6.59, "PBEsol": -6.07}, "agreement_between_methods": "The three methods agree on the sign. They span 0.71 eV, or 11% of their mean size.", "parts_in_r²SCAN_eV": {"initial_state": -5.96, "screening": -0.82}, "alignment_and_images_included_in_r²SCAN_eV": -1.07, "reference_sites_in_r²SCAN": [{"neighbours": "3 O at 1.41 Å and 3 Mg at 2.44 Å", "Bader_charge_e": 2.34}]}, {"line": "N 1s", "atom": "N2", "which": "the defect's own N", "neighbours_in_r²SCAN": "1 B at 1.34 Å and 5 Mg at 2.07 to 2.18 Å", "Bader_charge_in_r²SCAN_e": -2.39, "against": "the line of N_O(-1) in the same crystal", "shift_eV": {"r²SCAN": 1.75, "HSE06": 1.74, "PBEsol": 1.62}, "agreement_between_methods": "The three methods agree on the sign. They span 0.13 eV, or 8% of their mean size.", "parts_in_r²SCAN_eV": {"initial_state": 1.56, "screening": 0.19}, "alignment_and_images_included_in_r²SCAN_eV": -0.35, "reference_sites_in_r²SCAN": [{"neighbours": "6 Mg at 2.05 Å", "Bader_charge_e": -2.31}]}, {"line": "Mg 2p", "atom": "Mg4", "which": "the Mg whose bonds the defect changes most, or one of several such, which is on or near a site of its own, 2.2 Å from the nearest part of the defect", "neighbours_in_r²SCAN": "5 O at 2.06 to 2.15 Å, 1 N at 2.17 Å and 1 B at 2.51 Å", "Bader_charge_in_r²SCAN_e": 1.66, "against": "the line of Mg in the perfect crystal", "shift_eV": {"r²SCAN": -0.78, "HSE06": -0.78, "PBEsol": -0.75}, "agreement_between_methods": "The three methods agree on the sign. They span 0.03 eV, or 4% of their mean size.", "parts_in_r²SCAN_eV": {"initial_state": -0.69, "screening": -0.09}, "alignment_and_images_included_in_r²SCAN_eV": -0.71, "reference_sites_in_r²SCAN": [{"neighbours": "6 O at 2.10 Å", "Bader_charge_e": 1.67}]}], "structure_in_r²SCAN": {"shape": "One B lies 0.80 Å from a 6-fold site of Mg, with 1 N at 1.34 Å, 4 O at 2.50 to 2.51 Å and 7 Mg at 2.50 to 2.99 Å. One N lies on a 6-fold site of O, with 1 B at 1.34 Å and 5 Mg at 2.07 to 2.18 Å. Those two atoms are 1.34 Å apart.", "largest_force_eV_per_Å": 0.03, "triplet_above_the_closed_shell_at_this_structure_and_k_point_eV": 2.05, "nearest_and_most_shifted_atoms": {"columns": "atom, x, y and z (Å from the defect's middle), Bader charge (e), and initial-state shift (eV; B 1s, Mg 2p, N 1s and O 1s) from its own site in the perfect crystal, or for one of the defect's own atoms from its reference", "rows": ["B1 -0.668 0.000 0.001 +0.76 -5.96", "N2 0.668 0.001 -0.001 -2.39 +1.56", "Mg3 2.736 0.000 0.002 +1.66 -0.68", "Mg4 0.586 0.000 -2.170 +1.66 -0.69", "Mg5 0.583 0.000 2.170 +1.66 -0.68", "Mg6 0.586 2.173 0.000 +1.66 -0.69", "Mg7 0.585 -2.173 0.000 +1.66 -0.68", "O8 -1.469 0.000 -2.369 -1.63 -1.69", "O9 -1.474 0.001 2.370 -1.63 -1.70", "O10 -1.472 2.372 -0.002 -1.63 -1.69", "O11 -1.472 -2.373 -0.002 -1.63 -1.69", "O12 2.735 0.000 -2.114 -1.67 -0.62", "O13 2.733 0.000 2.121 -1.67 -0.61", "O14 2.736 2.120 0.003 -1.67 -0.62", "O15 2.735 -2.119 0.003 -1.67 -0.62", "Mg16 -1.461 -2.033 2.031 +1.67 -0.75", "O17 -3.754 0.000 -0.002 -1.65 -1.69", "Mg18 -1.475 0.000 -4.285 +1.65 -1.07", "Mg19 -1.484 0.000 4.286 +1.65 -1.08", "Mg20 -1.480 -4.291 -0.002 +1.66 -1.06"]}, "references": {"B_Mg(+1)": "One B lies 0.91 Å from a 6-fold site of Mg, with 3 O at 1.41 Å and 3 Mg at 2.44 Å.", "N_O(-1)": "One N lies on a 6-fold site of O, with 6 Mg at 2.05 Å."}, "primitive_cell_Å": ["2.1019 -2.1019 0.0000", "-2.1019 0.0000 -2.1019", "2.1019 2.1019 0.0000"], "supercell_matrix": [[1, 4, 5], [-1, -2, 3], [3, -2, -1]], "nearest_image_Å": 12.6}, "run_times": ["r²SCAN relaxation in VASP, with core levels and a triplet's single point, 3 runs (160 atoms): 410 to 546 s each on 16 vCPUs (AMD EPYC, Intel Xeon).", "r²SCAN relaxation of the perfect cell in VASP, with core levels and Bader charges (160 atoms): 262 s on 16 vCPUs (AMD EPYC).", "r²SCAN single point in VASP, and its Bader charges in critic2, 4 runs (160 atoms): 145 to 325 s each on 16 vCPUs (AMD EPYC, Intel Xeon).", "r²SCAN single points without a core hole and with each, in VASP, from a semilocal warm-up, 5 runs (160 atoms): 244 to 798 s each on 16 vCPUs (AMD EPYC, Intel Xeon).", "HSE06 single point without a core hole, in VASP, from a semilocal warm-up, 4 runs (160 atoms): 462 to 763 s each on 16 vCPUs (AMD EPYC).", "HSE06 single point with a core hole, in VASP, from a semilocal warm-up, 7 runs (160 atoms): 473 to 730 s each on 16 vCPUs (AMD EPYC).", "PBEsol single points without a core hole and with each, in VASP, from a semilocal warm-up, 5 runs (160 atoms): 109 to 246 s each on 16 vCPUs (AMD EPYC, Intel Xeon).", "PBEsol single point without a core hole, in VASP, from a semilocal warm-up (160 atoms): 59 s on 16 vCPUs (AMD EPYC)."]}